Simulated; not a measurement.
{"material": "amorphous SiO₂/largely crystalline HfO₂ with an oxide layer of 50% Nb and 50% Ta", "family": "dipole layers between amorphous silica and largely crystalline hafnia", "design": {"dopant": "Nb", "codopant": "Ta", "share": 50}, "added_cations_1e14_per_cm2": {"Nb": 3.63, "Ta": 3.63}, "method": "Learned potentials made this structure. NEP89 quenched the two films, and PET-MAD relaxed them, and then, with every mass set to 25 u, melted the middle of the stack at 5000 K, held it at 3200 K for 4.5 ps, cooled it to 1400 K in 9 ps and then to 100 K, and relaxed it. r²SCAN at 500 eV (PAW, Γ point, dipole correction) then relaxed it for up to 12 steps, towards 0.12 eV/Å. Atoms tagged 0 stayed where the potentials put them, and those tagged 2 moved as one body. The undoped stacks' and crystalline oxides' values were calculated beforehand in the DFT code, with the same PAW files. A threshold shift is the vacuum step of a blank, which is the same stack with a layer of HfO₂, less this stack's.", "check_against_measurements": "This method missed its check: for six elements, differences between mean shifts were 0.32 V off, where 0.25 was allowed and predicting no change gives 0.44. That supports a large change's direction, and not its size. The other quantities are unchecked. No measured shift was compared for Nb.", "limits": "There is no silicon channel, gate metal or fixed charge, and the layer was put at the interface by hand. The potentials have no explicit long-range electrostatics. PET-MAD's energies favour large dipoles more than r²SCAN's do, so it probably exaggerates differences between layers. The slab's free faces can set its gap. The melt's height is fixed by an assumed volume for each oxide, which the added thickness mostly repeats.", "note": "This is one small glass. Its step scatters from glass to glass by 0.6 to 1.2 V, depending on the layer, so only the mean of many is a prediction. A state's shares are as the DFT code divides it among the atoms, and another division would give other shares.", "zero_of_the_shifts": "The blank only adds HfO₂ to HfO₂, which should shift nothing, yet its vacuum step lies 0.26 ± 0.05 V from that of the stack with no layer, for an unknown cause. So the zero of these shifts is unsure by about that much, and those from the blank were mostly more negative than the measured ones. This layer's mean shift is negative from the blank and positive from the stack with no layer, so the calculation doesn't show which way it moves a threshold.", "threshold_shift_of_all_cells_V": {"mean": -0.201, "standard_error": 0.067, "cells": 128, "mean_from_the_stack_with_no_layer": 0.063}, "r2SCAN": {"vacuum_step_hafnia_less_silica_eV": -1.662, "slab_gap_eV": 3.448, "highest_filled_state_shares": {"Si": 0.01, "O": 0.95, "Hf": 0.02, "Ta": 0.01, "Nb": 0.01}, "lowest_empty_state_shares": {"Si": 0.0, "O": 0.31, "Hf": 0.06, "Ta": 0.01, "Nb": 0.62}, "threshold_shift_V": -0.42, "largest_force_left_eV_per_angstrom": 0.1, "dopants": {"Nb": {"effective_coordination_number": 5.46, "oxygen_bond_angstrom": 1.968, "share_of_its_oxygens_on_Si": 0.1, "share_of_its_oxygens_on_Hf": 0.67}, "Ta": {"effective_coordination_number": 4.73, "oxygen_bond_angstrom": 1.911, "share_of_its_oxygens_on_Si": 0.39, "share_of_its_oxygens_on_Hf": 0.39}}, "Si_O_Si_bridges": 43, "oxygens_on_one_Si": 10, "O_O_bonds": 0}, "structure_from_the_learned_potentials": {"cell_angstrom": [10.5, 10.5, 30.0], "elements": "Si Si Si O O Si O Si O O O O O Si O Si O Si O O O Si O O Si O O O O O Si Si Si O Si Si O Si O O O O Si O Si O O O O O Si Si O O O Si Si O O O Si O O Si O O O O O O O O Hf O O O Hf O O O O O O O O O O O Hf Hf O O O O Hf O Hf Hf Hf Hf Hf O O O O Hf O Hf O Hf Hf O O O O Hf O O Hf O Hf Hf Hf O O Hf Hf O Hf Hf O O O O Hf O O O O O O O O O O O Ta O O O O Nb Nb O O Nb O Ta O O O Ta O O Nb O O Ta O O O O", "tags": "1000001001111010101000100000111111001100000110100011111111101111011010001222122122122221111112211121212112121222112111222112211122122121112212211111111111111111111111111111", "positions_angstrom": [[4.023, 6.201, 12.194], [4.351, 6.326, 8.954], [2.448, 8.462, 8.105], [2.838, 4.144, 6.265], [7.627, 9.33, 5.407], [5.653, 1.527, 7.854], [5.173, 0.722, 9.155], [7.677, 0.293, 6.102], [6.146, 0.677, 6.535], [9.515, 2.67, 15.634], [8.004, 7.829, 12.652], [4.002, 6.145, 10.548], [3.514, 7.706, 12.632], [7.079, 5.138, 6.207], [7.482, 9.489, 10.566], [1.261, 4.443, 6.515], [1.715, 3.783, 10.457], [0.442, 7.311, 6.456], [3.873, 9.928, 11.131], [1.574, 8.473, 6.722], [0.241, 3.421, 5.714], [9.214, 2.897, 6.03], [7.736, 4.57, 12.337], [8.537, 1.519, 5.371], [8.112, 7.9, 6.037], [5.745, 7.101, 8.796], [7.882, 7.853, 7.658], [10.353, 6.924, 7.906], [9.58, 3.958, 10.292], [9.608, 10.145, 11.906], [0.204, 7.471, 9.4], [9.018, 9.951, 10.42], [7.242, 8.025, 11.218], [0.423, 6.104, 10.219], [7.291, 6.694, 8.647], [4.309, 4.074, 6.943], [5.679, 8.096, 11.504], [8.308, 8.263, 14.211], [3.362, 9.729, 8.453], [4.557, 2.524, 7.256], [8.149, 4.062, 5.646], [8.451, 0.153, 7.519], [8.473, 1.536, 8.388], [9.68, 8.619, 9.822], [3.766, 0.179, 9.706], [7.405, 5.312, 7.799], [1.565, 8.322, 9.434], [3.285, 7.091, 8.019], [7.002, 2.208, 8.458], [9.685, 7.836, 5.603], [4.499, 8.932, 12.237], [9.052, 3.754, 11.845], [7.758, 6.818, 10.208], [3.013, 5.121, 12.854], [10.364, 1.007, 13.921], [10.011, 1.136, 12.368], [2.094, 2.34, 11.054], [9.139, 0.911, 9.723], [8.775, 2.167, 12.119], [4.376, 4.826, 8.378], [2.951, 3.654, 13.552], [2.424, 4.559, 20.752], [3.023, 2.557, 12.353], [0.514, 4.549, 9.713], [0.984, 4.418, 8.134], [2.792, 1.446, 9.905], [4.122, 3.256, 14.561], [9.368, 2.627, 7.628], [0.781, 1.555, 11.503], [7.318, 6.586, 5.473], [1.026, 5.926, 5.877], [5.529, 4.662, 6.018], [1.232, 9.939, 20.459], [3.821, 6.388, 22.807], [6.308, 1.142, 24.566], [3.821, 9.888, 22.808], [6.613, 2.877, 20.511], [6.351, 6.389, 22.609], [1.104, 6.384, 22.63], [5.23, 4.737, 20.777], [6.307, 4.64, 24.563], [3.509, 1.135, 24.626], [5.265, 2.806, 19.059], [8.748, 8.136, 24.629], [1.063, 4.635, 24.586], [6.308, 8.145, 24.559], [9.078, 2.882, 22.814], [7.992, 3.015, 18.98], [6.585, 9.732, 20.456], [3.894, 8.184, 19.223], [5.225, 8.093, 20.949], [4.357, 4.551, 17.274], [2.758, 2.801, 18.944], [6.35, 9.895, 22.605], [2.36, 6.386, 24.209], [10.48, 1.21, 20.955], [1.445, 6.386, 20.532], [5.116, 3.128, 16.179], [10.195, 1.133, 23.109], [9.186, 4.633, 19.478], [7.601, 9.887, 24.194], [2.973, 6.345, 19.134], [1.105, 9.887, 22.628], [3.639, 8.247, 17.217], [10.458, 2.862, 18.982], [2.36, 2.884, 24.209], [4.402, 1.329, 17.242], [10.192, 4.633, 23.112], [7.506, 9.067, 18.602], [7.601, 6.386, 24.196], [2.36, 9.886, 24.21], [9.077, 9.884, 22.812], [0.01, 8.124, 20.915], [8.856, 5.286, 14.623], [6.352, 2.885, 22.606], [6.872, 7.744, 17.275], [6.462, 4.396, 15.274], [10.445, 4.524, 21.031], [7.6, 2.883, 24.195], [3.508, 8.136, 24.626], [4.939, 4.638, 23.09], [3.879, 4.515, 19.182], [6.634, 6.432, 20.491], [1.105, 2.88, 22.627], [3.823, 2.887, 22.81], [9.333, 8.029, 19.171], [1.382, 2.819, 20.527], [0.734, 8.188, 17.747], [4.938, 8.14, 23.088], [4.94, 1.138, 23.089], [10.045, 10.03, 19.193], [1.064, 8.137, 24.586], [8.747, 4.633, 24.627], [7.841, 8.093, 20.793], [10.194, 8.136, 23.111], [7.742, 4.659, 20.886], [2.56, 1.053, 20.646], [2.466, 10.065, 18.657], [1.064, 1.137, 24.586], [8.75, 1.132, 24.628], [6.105, 1.45, 15.288], [9.078, 6.385, 22.817], [3.507, 4.637, 24.624], [5.022, 9.96, 19.145], [8.267, 9.806, 14.755], [5.251, 1.181, 20.925], [7.067, 5.466, 13.94], [8.667, 0.928, 17.383], [7.759, 0.973, 20.362], [5.591, 6.975, 18.695], [10.274, 4.092, 12.863], [2.218, 9.284, 16.73], [4.032, 1.21, 19.15], [9.806, 7.776, 14.53], [0.44, 5.374, 16.171], [9.472, 0.651, 15.578], [3.144, 10.42, 15.506], [5.046, 10.464, 15.325], [8.898, 7.613, 17.026], [1.685, 7.988, 15.44], [10.493, 6.207, 19.13], [10.343, 4.093, 14.799], [5.037, 9.756, 13.539], [5.458, 5.876, 12.937], [9.214, 1.344, 19.104], [7.98, 6.255, 18.905], [7.166, 7.283, 14.959], [0.115, 7.216, 16.17], [0.42, 10.443, 16.309], [2.457, 8.273, 20.658], [5.917, 9.207, 16.331], [1.644, 3.574, 14.498]]}, "structure_after_r2SCAN": {"cell_angstrom": [10.5, 10.5, 30.0], "elements": "Si Si Si O O Si O Si O O O O O Si O Si O Si O O O Si O O Si O O O O O Si Si Si O Si Si O Si O O O O Si O Si O O O O O Si Si O O O Si Si O O O Si O O Si O O O O O O O O Hf O O O Hf O O O O O O O O O O O Hf Hf O O O O Hf O Hf Hf Hf Hf Hf O O O O Hf O Hf O Hf Hf O O O O Hf O O Hf O Hf Hf Hf O O Hf Hf O Hf Hf O O O O Hf O O O O O O O O O O O Ta O O O O Nb Nb O O Nb O Ta O O O Ta O O Nb O O Ta O O O O", "tags": "1000001001111010101000100000111111001100000110100011111111101111011010001222122122122221111112211121212112121222112111222112211122122121112212211111111111111111111111111111", "positions_angstrom": [[4.072, 6.226, 12.18], [4.351, 6.326, 8.954], [2.448, 8.462, 8.105], [2.838, 4.144, 6.265], [7.627, 9.33, 5.407], [5.653, 1.527, 7.854], [5.198, 0.697, 9.149], [7.677, 0.293, 6.102], [6.146, 0.677, 6.535], [9.563, 2.748, 15.587], [8.017, 7.841, 12.554], [4.002, 6.16, 10.542], [3.557, 7.718, 12.636], [7.079, 5.138, 6.207], [7.487, 9.522, 10.505], [1.261, 4.443, 6.515], [1.741, 3.815, 10.448], [0.442, 7.311, 6.456], [3.831, 9.956, 11.126], [1.574, 8.473, 6.722], [0.241, 3.421, 5.714], [9.214, 2.897, 6.03], [7.779, 4.6, 12.218], [8.537, 1.519, 5.371], [8.112, 7.9, 6.037], [5.745, 7.101, 8.796], [7.882, 7.853, 7.658], [10.353, 6.924, 7.906], [9.589, 3.952, 10.196], [9.614, 10.17, 11.88], [0.211, 7.465, 9.4], [9.033, 9.953, 10.392], [7.225, 8.061, 11.145], [0.43, 6.104, 10.223], [7.291, 6.694, 8.647], [4.309, 4.074, 6.943], [5.669, 8.149, 11.433], [8.416, 8.316, 14.068], [3.362, 9.729, 8.453], [4.557, 2.524, 7.256], [8.149, 4.062, 5.646], [8.451, 0.153, 7.519], [8.473, 1.536, 8.388], [9.686, 8.607, 9.828], [3.778, 0.187, 9.69], [7.405, 5.312, 7.799], [1.565, 8.321, 9.43], [3.285, 7.091, 8.019], [7.002, 2.208, 8.458], [9.685, 7.836, 5.603], [4.508, 8.97, 12.218], [9.081, 3.76, 11.745], [7.764, 6.826, 10.194], [3.12, 5.103, 12.85], [10.42, 1.166, 13.809], [10.035, 1.18, 12.263], [2.128, 2.352, 10.985], [9.17, 0.91, 9.701], [8.776, 2.185, 12.016], [4.376, 4.826, 8.378], [3.043, 3.613, 13.489], [2.606, 4.6, 20.461], [3.072, 2.534, 12.275], [0.535, 4.559, 9.694], [0.984, 4.418, 8.134], [2.825, 1.478, 9.822], [4.227, 3.186, 14.473], [9.368, 2.627, 7.628], [0.801, 1.555, 11.374], [7.318, 6.586, 5.473], [1.026, 5.926, 5.877], [5.529, 4.662, 6.018], [1.42, 9.964, 20.174], [4.026, 6.419, 22.517], [6.513, 1.172, 24.276], [4.026, 9.918, 22.519], [6.762, 2.95, 20.206], [6.556, 6.419, 22.319], [1.308, 6.415, 22.34], [5.42, 4.742, 20.472], [6.512, 4.67, 24.274], [3.714, 1.165, 24.337], [5.45, 2.83, 18.685], [8.953, 8.166, 24.34], [1.268, 4.665, 24.296], [6.513, 8.175, 24.269], [9.282, 2.912, 22.525], [8.155, 3.055, 18.725], [6.782, 9.738, 20.178], [4.072, 8.196, 18.908], [5.419, 8.112, 20.659], [4.449, 4.623, 16.985], [2.936, 2.821, 18.671], [6.555, 9.926, 22.315], [2.565, 6.416, 23.92], [10.666, 1.252, 20.673], [1.62, 6.432, 20.236], [5.3, 3.138, 16.047], [10.4, 1.163, 22.82], [9.354, 4.673, 19.186], [7.806, 9.917, 23.904], [3.122, 6.38, 18.835], [1.31, 9.917, 22.339], [3.79, 8.376, 16.926], [10.616, 2.884, 18.706], [2.564, 2.914, 23.92], [4.57, 1.27, 16.967], [10.397, 4.663, 22.822], [7.665, 9.088, 18.39], [7.806, 6.416, 23.907], [2.565, 9.916, 23.92], [9.282, 9.914, 22.523], [0.216, 8.155, 20.633], [8.971, 5.344, 14.48], [6.557, 2.915, 22.317], [7.04, 7.768, 17.026], [6.6, 4.419, 15.132], [10.63, 4.552, 20.733], [7.805, 2.913, 23.906], [3.713, 8.166, 24.336], [5.144, 4.668, 22.8], [4.039, 4.552, 18.885], [6.82, 6.471, 20.206], [1.31, 2.91, 22.338], [4.028, 2.917, 22.521], [9.515, 8.078, 18.892], [1.555, 2.872, 20.235], [0.913, 8.223, 17.515], [5.143, 8.17, 22.798], [5.145, 1.168, 22.8], [10.21, 10.066, 18.954], [1.269, 8.167, 24.297], [8.952, 4.663, 24.338], [8.04, 8.103, 20.553], [10.398, 8.166, 22.822], [7.932, 4.713, 20.606], [2.751, 1.095, 20.411], [2.615, 10.185, 18.391], [1.269, 1.168, 24.297], [8.955, 1.162, 24.338], [6.307, 1.488, 15.089], [9.283, 6.415, 22.528], [3.712, 4.667, 24.335], [5.176, 9.992, 18.917], [8.37, 9.855, 14.594], [5.397, 1.278, 20.623], [7.175, 5.518, 13.808], [8.728, 0.917, 17.228], [7.918, 1.018, 20.14], [5.736, 6.978, 18.414], [10.325, 4.082, 12.738], [2.321, 9.389, 16.456], [4.179, 1.22, 18.934], [9.921, 7.815, 14.305], [0.598, 5.416, 15.976], [9.522, 0.718, 15.435], [3.196, 10.531, 15.268], [5.168, 10.569, 15.264], [9.079, 7.723, 16.795], [1.805, 8.071, 15.175], [10.652, 6.247, 18.857], [10.432, 4.101, 14.669], [5.107, 9.786, 13.486], [5.539, 5.938, 12.868], [9.368, 1.374, 18.901], [8.134, 6.294, 18.602], [7.296, 7.335, 14.858], [0.278, 7.259, 15.926], [0.481, 10.479, 16.12], [2.652, 8.315, 20.352], [6.108, 9.301, 16.197], [1.715, 3.514, 14.405]]}, "run_times": ["melt and quench of 2 cells with the learned potential PET-MAD, 64 runs (172 atoms): 2,566 to 5,999 s each on 4 vCPUs (AMD EPYC, Intel Xeon).", "r²SCAN relaxation, 128 runs (172 atoms): 135 to 1,030 s each on 16 vCPUs (AMD EPYC, Intel Xeon).", "HSE06 single point, 4 runs (172 atoms): 442 to 1,088 s each on 16 vCPUs (AMD EPYC, Intel Xeon)."]}